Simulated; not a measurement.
{"formula": "K2SbF5", "space_group": "Cmcm", "property": "band gap", "method": {"name": "HSE06, without phonons or spin–orbit coupling, but for the values that name the coupling", "program": "dft"}, "notes": ["HSE06's band edges were sought on its k-mesh, at points where the ground state's bands lie at or near their edges, and where its own levels pointed to a narrower gap. So a place that symmetry doesn't fix is usually taken from those bands, and is only rough.", "The change that spin–orbit coupling makes to the gap is from HSE06 made self-consistent with it.", "Coordinates of k are in the reciprocal axes of the conventional cell."], "values": {"band_gap_eV": 6.08, "gap_type": "indirect", "valence_top_at": "near k = (0.27, 0, 0)", "conduction_bottom_at": "near k = (0, 1, 0.2)", "least_direct_gap_eV": 6.23, "least_direct_gap_at": "near k = (0, 1, 0.18)", "band_gap_with_spin_orbit_eV": 6.05, "least_direct_gap_with_spin_orbit_eV": 6.2}, "structure": {"cell": {"a": 6.225, "b": 13.275, "c": 6.55}, "sites": [["K", "4c", 0, 0.0612, 0.25], ["K", "4c", 0, 0.7441, 0.25], ["Sb", "4c", 0, 0.411, 0.25], ["F", "4c", 0, 0.2635, 0.25], ["F", "16h", 0.238, 0.381, 0.0337]], "relaxed_in": "r²SCAN", "starting_structure": "a measured one from the Crystallography Open Database"}, "ground_state": {"method": "r²SCAN", "program": "dft", "energy_above_hull_meV_per_atom": 0, "band_gap_eV": 5.29, "band_gap_with_spin_orbit_eV": 5.26, "magnetic_order": "none"}, "notes_on_the_results": {"on_the_method": {"known_error": "In our tests on 19 halides to which it gave over 6 eV, HSE06 was 2 eV narrower than the measured gap on average."}}, "run_times": {"this_property": ["HSE06 single point with band energies, 2 runs (16 atoms, 3×3×3 k-mesh): 19 s (bands at 3 k-points) and 34 s (bands at 9 k-points) on 16 vCPUs (AMD EPYC).", "HSE06+SOC single point with band energies (16 atoms, 3×3×3 k-mesh, bands at 3 k-points): 83 s on 32 vCPUs (AMD EPYC).", "Together these used 58 vCPU-minutes."]}}